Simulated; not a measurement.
{"material": "amorphous SiO₂/largely crystalline HfO₂ with an oxide layer of 75% Ti and 25% Pr", "family": "dipole layers between amorphous silica and largely crystalline hafnia", "design": {"dopant": "Ti", "codopant": "Pr", "share": 25}, "added_cations_1e14_per_cm2": {"Pr": 1.81, "Ti": 5.44}, "method": "Learned potentials made this structure. NEP89 quenched the two films, and PET-MAD relaxed them, and then, with every mass set to 25 u, melted the middle of the stack at 5000 K, held it at 3200 K for 4.5 ps, cooled it to 1400 K in 9 ps and then to 100 K, and relaxed it. r²SCAN in our DFT code at 500 eV (PAW, Γ point, dipole correction) then relaxed it for up to 12 steps, towards 0.12 eV/Å. Atoms tagged 0 stayed where the potentials put them, and those tagged 2 moved as one body. The undoped stacks' and crystalline oxides' values were calculated beforehand in our DFT code, with the same PAW files. A threshold shift is the vacuum step of a blank, which is the same stack with a layer of HfO₂, less this stack's. The learned potential is poor for open 4f shells, so it melted La in place of Pr, and only the DFT relaxation tells the two apart. There Pr is trivalent, with its 4f electrons held in the core, so their levels are left out of the gap.", "check_against_measurements": "This method missed its check: for six elements, differences between mean shifts were 0.32 V off, where 0.25 was allowed and predicting no change gives 0.44. That supports a large change's direction, and not its size. The other quantities are unchecked. No measured shift was compared for Pr. Measured with Ti alone, in other stacks: about +0.25 V for 1 nm of its oxide (Maeng et al., Applied Physics Letters 96, 082905, 2010).", "limits": "There is no silicon channel, gate metal or fixed charge, and the layer was put at the interface by hand. The potentials have no explicit long-range electrostatics. PET-MAD's energies favour large dipoles more than r²SCAN's do, so it probably exaggerates differences between layers. The slab's free faces can set its gap. The melt's height is fixed by an assumed volume for each oxide, which the added thickness mostly repeats.", "note": "This is one small glass. Its step scatters from glass to glass by 0.6 to 1.2 V, depending on the layer, so only the mean of many is a prediction. A state's shares are as our DFT code divides it among the atoms, and another division would give other shares.", "caution": "Some of these results are doubtful; see the notes after them.", "zero_of_the_shifts": "The blank only adds HfO₂ to HfO₂, which should shift nothing, yet its vacuum step lies 0.26 ± 0.05 V from that of the stack with no layer, for an unknown cause. So the zero of these shifts is unsure by about that much, and those from the blank were mostly more negative than the measured ones. This layer's mean shift is negative from the blank and positive from the stack with no layer, so the calculation doesn't show which way it moves a threshold.", "threshold_shift_of_all_cells_V": {"mean": -0.144, "standard_error": 0.068, "cells": 127, "mean_from_the_stack_with_no_layer": 0.122}, "r2SCAN": {"vacuum_step_hafnia_less_silica_eV": -1.042, "slab_gap_eV": 3.289, "highest_filled_state_shares": {"O": 0.94, "Si": 0.0, "Hf": 0.03, "Pr": 0.0, "Ti": 0.03}, "lowest_empty_state_shares": {"O": 0.2, "Si": 0.0, "Hf": 0.02, "Pr": 0.01, "Ti": 0.76}, "threshold_shift_V": -0.478, "largest_force_left_eV_per_angstrom": 0.076, "dopants": {"Pr": {"effective_coordination_number": 5.47, "oxygen_bond_angstrom": 2.45, "share_of_its_oxygens_on_Si": 0.27, "share_of_its_oxygens_on_Hf": 0.55}, "Ti": {"effective_coordination_number": 4.54, "oxygen_bond_angstrom": 1.879, "share_of_its_oxygens_on_Si": 0.12, "share_of_its_oxygens_on_Hf": 0.77}}, "Si_O_Si_bridges": 46, "oxygens_on_one_Si": 4, "O_O_bonds": 0}, "structure_from_the_learned_potentials": {"cell_angstrom": [10.5, 10.5, 29.0], "elements": "O Si O Si O O O Si O O Si Si O O Si Si O Si O Si O O O O O O Si O O Si Si O Si O O O O O O O O O Si O Si Si Si Si O O O O O O O O Si Si O O O O Si Si O O Si O O O O Si O O Hf O Hf O O O O O O O Hf Hf O Hf O O O O O O O O O O O Hf O Hf O O O Hf Hf O Hf O Hf O O O O Hf O O O O O Hf Hf Hf O Hf O Hf O O O O O Hf Hf O Hf Hf Hf O Hf O Hf O Pr Ti Ti Ti O O O O O Ti O O O O Ti O O O O O O Pr Ti", "tags": "10011010111001110001011000111001110010000001100101111000100010110011111012112111111111122212211122222221211122212221212122211111222121122221112211111111111111111111111", "positions_angstrom": [[6.47, 1.542, 12.07], [8.084, 5.656, 6.573], [2.458, 1.23, 7.769], [2.163, 0.536, 12.01], [4.09, 6.17, 9.918], [4.621, 7.228, 5.478], [2.468, 3.074, 9.826], [8.967, 0.831, 7.157], [3.792, 7.478, 12.15], [5.759, 8.685, 10.755], [2.994, 3.394, 11.314], [7.81, 8.662, 6.774], [7.625, 8.585, 8.407], [8.131, 6.47, 10.557], [3.082, 6.393, 11.18], [6.698, 9.362, 9.589], [8.011, 5.58, 8.201], [2.859, 3.557, 5.74], [8.404, 7.239, 6.246], [7.851, 6.277, 12.161], [5.014, 1.647, 7.215], [3.893, 4.239, 14.243], [8.955, 2.159, 11.63], [6.356, 9.006, 6.142], [0.539, 3.223, 7.937], [4.599, 8.04, 7.941], [5.97, 2.752, 11.083], [9.501, 4.317, 10.099], [6.403, 5.94, 12.768], [5.016, 5.669, 5.892], [3.93, 6.607, 8.367], [7.651, 10.473, 10.38], [1.223, 7.393, 9.172], [2.617, 4.926, 11.758], [9.648, 1.973, 6.208], [4.716, 5.544, 7.47], [1.191, 0.541, 10.647], [10.43, 6.488, 8.925], [6.643, 5.344, 5.808], [5.637, 10.237, 8.731], [2.336, 6.854, 8.125], [2.965, 3.714, 7.351], [6.07, 1.26, 8.362], [7.106, 3.878, 11.071], [4.627, 8.9, 11.964], [10.417, 3.417, 6.419], [4.815, 8.59, 6.412], [9.377, 8.989, 12.522], [9.85, 0.458, 8.452], [9.871, 9.284, 10.966], [8.603, 2.563, 16.115], [2.435, 2.19, 12.272], [1.724, 7.116, 10.687], [3.967, 4.629, 5.145], [7.546, 1.38, 7.715], [0.984, 8.976, 9.017], [7.912, 0.858, 11.741], [3.644, 0.997, 6.627], [3.87, 9.921, 6.197], [9.304, 4.615, 6.188], [4.584, 3.365, 11.514], [1.226, 3.705, 5.436], [9.052, 5.752, 9.425], [8.69, 3.764, 11.387], [8.76, 9.914, 6.369], [3.258, 1.998, 5.38], [0.143, 10.145, 9.743], [3.539, 10.134, 11.682], [5.842, 2.245, 9.578], [8.866, 4.943, 12.56], [3.328, 9.491, 15.073], [2.073, 2.758, 8.304], [4.932, 0.04, 19.822], [3.216, 9.146, 22.033], [10.339, 1.361, 19.617], [3.194, 5.0, 18.128], [1.464, 8.032, 22.319], [1.452, 0.029, 19.793], [9.774, 10.174, 18.602], [7.118, 10.16, 18.723], [1.898, 4.613, 16.157], [8.497, 2.106, 20.123], [1.807, 7.168, 17.853], [4.143, 6.796, 15.241], [1.1, 9.065, 18.352], [3.2, 1.065, 19.693], [6.908, 7.668, 18.231], [10.215, 0.119, 23.422], [8.463, 4.217, 23.848], [4.962, 4.216, 23.855], [3.355, 2.31, 18.065], [8.466, 1.411, 23.797], [1.466, 9.471, 23.845], [4.948, 7.8, 20.209], [8.436, 7.964, 20.262], [4.929, 2.547, 20.184], [10.214, 9.146, 22.032], [8.463, 9.468, 23.848], [4.964, 6.659, 23.798], [3.216, 5.366, 23.424], [10.211, 1.369, 21.837], [3.216, 0.116, 23.424], [1.461, 6.66, 23.791], [4.14, 7.351, 17.866], [1.46, 1.412, 23.794], [10.207, 6.225, 19.536], [6.636, 1.344, 19.718], [8.409, 5.378, 19.773], [6.714, 0.117, 23.424], [3.217, 3.897, 22.033], [8.463, 2.781, 22.322], [3.218, 10.078, 17.996], [6.71, 3.898, 22.034], [3.216, 1.37, 21.842], [4.965, 9.467, 23.851], [3.86, 0.536, 16.236], [6.709, 6.62, 21.842], [1.447, 5.233, 19.879], [6.712, 9.148, 22.032], [6.5, 2.543, 18.09], [10.214, 6.619, 21.837], [8.463, 8.032, 22.321], [6.713, 5.366, 23.426], [1.453, 3.857, 18.308], [7.252, 4.241, 14.889], [5.631, 5.41, 14.585], [10.303, 4.91, 17.897], [3.151, 6.558, 19.563], [1.467, 4.218, 23.847], [3.216, 6.62, 21.84], [4.968, 1.41, 23.8], [1.499, 2.592, 20.108], [8.466, 6.658, 23.792], [4.823, 3.753, 18.403], [6.75, 6.385, 19.817], [10.215, 3.895, 22.032], [4.964, 8.03, 22.323], [1.466, 2.781, 22.32], [10.215, 5.366, 23.421], [10.434, 8.703, 13.694], [5.205, 8.975, 18.465], [1.495, 7.867, 20.13], [4.963, 2.779, 22.324], [6.713, 1.372, 21.84], [10.437, 1.273, 15.547], [5.236, 8.367, 15.069], [1.502, 8.936, 14.718], [6.725, 2.875, 16.165], [8.533, 10.385, 12.882], [5.448, 9.576, 16.501], [0.896, 9.681, 16.305], [5.517, 4.378, 16.615], [1.516, 0.052, 13.39], [2.783, 6.398, 16.493], [6.555, 7.181, 15.197], [0.426, 3.311, 14.445], [5.141, 5.241, 19.705], [5.471, 1.666, 15.698], [8.406, 8.778, 18.682], [0.382, 2.136, 17.808], [1.622, 7.199, 15.244], [8.395, 7.706, 12.69], [9.883, 7.737, 18.137], [5.406, 9.086, 13.363], [2.461, 1.833, 15.49], [9.516, 4.724, 15.5], [2.341, 3.487, 14.741]]}, "structure_after_r2SCAN": {"cell_angstrom": [10.5, 10.5, 29.0], "elements": "O Si O Si O O O Si O O Si Si O O Si Si O Si O Si O O O O O O Si O O Si Si O Si O O O O O O O O O Si O Si Si Si Si O O O O O O O O Si Si O O O O Si Si O O Si O O O O Si O O Hf O Hf O O O O O O O Hf Hf O Hf O O O O O O O O O O O Hf O Hf O O O Hf Hf O Hf O Hf O O O O Hf O O O O O Hf Hf Hf O Hf O Hf O O O O O Hf Hf O Hf Hf Hf O Hf O Hf O Pr Ti Ti Ti O O O O O Ti O O O O Ti O O O O O O Pr Ti", "tags": "10011010111001110001011000111001110010000001100101111000100010110011111012112111111111122212211122222221211122212221212122211111222121122221112211111111111111111111111", "positions_angstrom": [[6.434, 1.667, 12.006], [8.084, 5.656, 6.573], [2.458, 1.23, 7.769], [2.351, 0.563, 11.776], [4.064, 6.165, 9.914], [4.621, 7.228, 5.478], [2.466, 3.158, 9.795], [8.967, 0.831, 7.157], [3.799, 7.54, 12.097], [5.803, 8.561, 10.629], [3.074, 3.485, 11.237], [7.81, 8.662, 6.774], [7.625, 8.585, 8.407], [8.244, 6.563, 10.505], [3.07, 6.428, 11.175], [6.714, 9.359, 9.557], [8.011, 5.58, 8.201], [2.859, 3.557, 5.74], [8.404, 7.239, 6.246], [8.003, 6.368, 12.094], [5.014, 1.647, 7.215], [4.047, 4.182, 14.011], [8.956, 2.179, 11.587], [6.356, 9.006, 6.142], [0.539, 3.223, 7.937], [4.599, 8.04, 7.941], [6.013, 2.878, 10.996], [9.547, 4.314, 10.039], [6.523, 6.053, 12.585], [5.016, 5.669, 5.892], [3.93, 6.607, 8.367], [7.613, 10.496, 10.367], [1.218, 7.394, 9.163], [2.596, 4.961, 11.765], [9.648, 1.973, 6.208], [4.716, 5.544, 7.47], [1.348, 0.626, 10.455], [10.43, 6.488, 8.925], [6.643, 5.344, 5.808], [5.637, 10.237, 8.731], [2.336, 6.854, 8.125], [2.965, 3.714, 7.351], [6.07, 1.26, 8.362], [7.185, 3.958, 10.996], [4.717, 8.891, 11.826], [10.417, 3.417, 6.419], [4.815, 8.59, 6.412], [9.382, 9.175, 12.566], [9.85, 0.458, 8.452], [9.949, 9.5, 11.036], [8.717, 2.409, 15.669], [2.657, 2.19, 12.148], [1.704, 7.135, 10.688], [3.967, 4.629, 5.145], [7.546, 1.38, 7.715], [0.984, 8.976, 9.017], [7.848, 0.928, 11.696], [3.644, 0.997, 6.627], [3.87, 9.921, 6.197], [9.304, 4.615, 6.188], [4.658, 3.602, 11.341], [1.226, 3.705, 5.436], [9.078, 5.747, 9.394], [8.752, 3.793, 11.344], [8.76, 9.914, 6.369], [3.258, 1.998, 5.38], [0.199, 10.203, 9.714], [3.711, 10.164, 11.455], [5.863, 2.304, 9.524], [8.997, 5.008, 12.477], [3.494, 9.465, 14.704], [2.073, 2.758, 8.304], [5.126, 0.141, 19.461], [3.404, 9.241, 21.576], [10.507, 1.437, 19.149], [3.379, 5.081, 17.591], [1.652, 8.127, 21.862], [1.636, 0.12, 19.35], [9.936, 10.224, 18.191], [7.291, 10.235, 18.302], [1.906, 4.623, 15.716], [8.679, 2.195, 19.667], [1.888, 7.176, 17.39], [4.255, 6.778, 14.896], [1.243, 9.112, 17.993], [3.382, 1.162, 19.259], [7.055, 7.738, 17.778], [10.403, 0.214, 22.964], [8.652, 4.312, 23.391], [5.15, 4.311, 23.398], [3.494, 2.44, 17.643], [8.654, 1.506, 23.34], [1.655, 9.566, 23.388], [5.15, 7.88, 19.769], [8.562, 8.051, 19.812], [5.118, 2.649, 19.738], [10.402, 9.241, 21.575], [8.651, 9.563, 23.39], [5.152, 6.754, 23.341], [3.404, 5.461, 22.967], [10.4, 1.464, 21.38], [3.404, 0.21, 22.967], [1.649, 6.755, 23.333], [4.223, 7.525, 17.451], [1.648, 1.507, 23.337], [10.38, 6.247, 19.074], [6.825, 1.418, 19.286], [8.562, 5.447, 19.326], [6.903, 0.212, 22.967], [3.405, 3.992, 21.576], [8.651, 2.876, 21.865], [3.486, 10.216, 17.619], [6.898, 3.992, 21.577], [3.404, 1.464, 21.385], [5.153, 9.562, 23.394], [4.007, 0.553, 15.812], [6.897, 6.715, 21.385], [1.653, 5.293, 19.399], [6.9, 9.243, 21.575], [6.628, 2.546, 17.642], [10.402, 6.714, 21.38], [8.651, 8.127, 21.864], [6.901, 5.46, 22.969], [1.635, 3.89, 17.85], [7.369, 4.133, 14.438], [5.755, 5.381, 14.348], [10.436, 4.932, 17.481], [3.348, 6.615, 19.102], [1.655, 4.313, 23.39], [3.404, 6.715, 21.383], [5.156, 1.505, 23.343], [1.665, 2.669, 19.654], [8.654, 6.752, 23.334], [4.994, 3.821, 17.973], [6.917, 6.468, 19.368], [10.404, 3.99, 21.575], [5.152, 8.124, 21.866], [1.654, 2.876, 21.863], [10.403, 5.461, 22.964], [10.316, 9.18, 13.872], [5.362, 9.097, 18.092], [1.72, 7.933, 19.686], [5.152, 2.874, 21.867], [6.901, 1.466, 21.383], [10.585, 1.151, 15.06], [5.395, 8.336, 14.824], [1.675, 8.966, 14.433], [6.887, 2.813, 15.727], [8.392, 10.47, 12.873], [5.637, 9.651, 16.117], [1.236, 9.761, 16.034], [5.815, 4.449, 16.263], [1.66, 0.012, 13.096], [2.843, 6.4, 16.069], [6.685, 7.136, 14.995], [0.557, 3.204, 13.979], [5.276, 5.345, 19.245], [5.565, 1.694, 15.237], [8.545, 8.832, 18.216], [0.527, 2.2, 17.34], [1.708, 7.207, 14.739], [8.634, 7.742, 12.673], [10.051, 7.794, 17.74], [5.601, 9.107, 13.147], [2.555, 1.808, 15.121], [9.661, 4.56, 15.142], [2.444, 3.444, 14.364]]}, "notes_on_the_results": {"known_limit": "Where our DFT code holds a lanthanide's 4f shell in the core, it uses pslibrary's PAW files with an added f projector. That projector was set by agreement with VASP, so a repeat in VASP isn't wholly independent. "}, "run_times": ["melt and quench of 2 cells with the learned potential PET-MAD, 64 runs (167 atoms): 2,218 to 6,392 s each on 4 vCPUs (AMD EPYC, Intel Xeon).", "r²SCAN relaxation in our DFT code, 128 runs (167 atoms): 130 to 1,013 s each on 16 vCPUs (AMD EPYC, Intel Xeon).", "HSE06 single point in our DFT code, 4 runs (167 atoms): 500 to 757 s each on 16 vCPUs (AMD EPYC)."]}